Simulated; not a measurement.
{"fragment": "CoH(PF3)4", "formula": "CoP4HF12", "covered_by": "P*, 8 in the cell, or 5.1 a nm²", "face": "CoSi(100)", "about": "Part of a network of reactions for the thermal atomic layer deposition of CoSi on itself. The slab was cut from the crystal at rev-vdW-DF2's lattice (a = 4.419 Å), and is 7.5 Å thick, with its lowest 50% of atoms held and Co and Si outermost. In rev-vdW-DF2 it had the lowest surface energy, by only 1 to 3%, of 29 endings of 6 low-index faces that aren't polar, each in its smallest cell, at chemical potentials midway between those of the film's equilibria with its two neighbouring solids. In rev-vdW-DF2's tests of this slab with Cl, CO and an adatom, a finer k-mesh than the energies' moved an energy of adsorption by up to 0.008 eV (0.5%), a wider cell (where the site was the same) by 0.005 eV (0.3%), and more held layers by 0.01 eV (0.7%), where the percentages are of those energies' mean size. The clean slab has no moment in rev-vdW-DF2, but r²SCAN+rVV10 has a magnetic state that is 20 meV an atom lower, which isn't used.", "method": "Plane-wave PAW DFT in our DFT code. rev-vdW-DF2 made the structures and vibrations, from starts that learned potentials proposed, and r²SCAN+rVV10, optB88-vdW and RPBE are single points on those structures. optB88-vdW is close kin to rev-vdW-DF2, so their agreement shows little. RPBE has no dispersion, so it binds large fragments too weakly, to the slab and to each other. A star marks what is adsorbed. Energies are electronic, with no zero-point energy unless they say so. PET-MAD ran with D3 dispersion. The slab is Co64Si64, with its lowest 64 atoms held, in a cell of 1.56 nm² by 27.5 Å, with a dipole correction. Its k-mesh is 2×2 shifted for structures and 2×2 shifted for energies, which are extrapolated from a Gaussian smearing of 0.2 eV. Each energy had a search for lower electronic states. rev-vdW-DF2's also tested for a magnet, and the other methods have spin only where it found one. In a bond or a structure the slab's atoms are marked (s) and the layer's (l), and z is from the slab's highest atom under the layer alone. Atoms count as bonded within 1.22 times the sum of their covalent radii plus 0.1 Å, and hollows of different stacking aren't told apart. Wavenumbers are with the slab held still, so by the reduced mass the stretch of a bond to one of its atoms is too low, by up to about half where that atom is much the lighter. The layer is held still too, so the stretch of a heavy atom's bond to one of its light atoms can be several times too low. The layer serves as the surface. Its atoms stay near their places in the lowest arrangement found in which all touch the slab, and none of the slab's moves by over about 1.8 Å. Each energy is taken against that layer alone. Whatever the equation names is added to the whole layer. Whether such a layer would form, or last at a process's temperature, isn't tested here.", "the_layer_alone_in_rev-vdW-DF2": {"copies_by_their_bonds": {"P to 3 Co and 2 Si": 8}}, "known_errors": ["Against 9 binding energies of H, O and small molecules on Ru, Rh and Ir, derived from measurements, the mean absolute error was 0.33 eV (29% of the mean size) in rev-vdW-DF2, 0.49 (43%) in r²SCAN+rVV10, 0.33 (29%) in optB88-vdW and 0.29 (25%) in RPBE. In rev-vdW-DF2, all of them were too strong. RPBE's error is mostly that of NH₃ and two alkanes, which it binds too weakly or not at all. In rev-vdW-DF2, 7 differences between them of over 0.2 eV (0.61 on average) were 25% off, and 100% had the right sign. So rev-vdW-DF2 missed our pass mark (0.2 eV and 25%, with differences under 50% off and 85% right in sign). Trends between faces are barely tested. No measured case had a halogen, a precursor or a large ligand, or was on Mo or a compound.", "In all 26 whole reactions that were checked against tabulated enthalpies (of metal halides, carbonyls and RuO₄), all four methods put the way from the gaseous precursor to the film too far uphill, by a mean 1.6 to 1.9 eV a molecule (47% to 57% of the mean size). Their spread doesn't show this error, and how it's shared among the steps is unknown.", "That check is of clean faces. Among spectators only two values were checked, water's binding among O on Ru and CO's barrier to burning among O on Rh (with 0.44 of a layer, against the measured 0.5), and the mean absolute error was 0.18 eV (20% of the mean size) in rev-vdW-DF2, 0.33 (37%) in r²SCAN+rVV10, 0.18 (21%) in optB88-vdW and 0.27 (30%) in RPBE. These are too few for a pass.", "A lower arrangement may exist. A fragment that is no step's reactant has seldom had such a start.", "Of 161 random states and tops on covered faces, a search twice as long from another seed found one lower by over 0.1 eV for 29 (18%), by 1.12 eV at most, and only a higher one for 25. It found one for 1 of the 2 that had none.", "In 14 random cases with no spin in the narrower cells, VASP's r²SCAN+rVV10 gave the saddles' heights over their two ends within 0.008 eV of this program's on average (1.0% of their mean size), and 0.04 eV at worst."], "search": "The learned potential PET-MAD relaxed 112 starts, and then 96 changes to the lowest. The starts brought the free molecule down onto the layer, so a lower form may lie behind a barrier. Another learned potential relaxed the lowest again, with more starts. DFT relaxed 4 of the proposed structures.", "reaction": "CoH(PF3)4(g) → CoH(PF3)4*", "its_energy_eV": {"covered": {"rev-vdW-DF2": -0.55, "r²SCAN+rVV10": -0.61, "optB88-vdW": -0.76, "RPBE": 0.27, "range": "1.03 eV, 188% of their mean size (0.21 eV without RPBE)", "signs": "differ, but only by RPBE's"}, "clean": {"rev-vdW-DF2": -0.72, "r²SCAN+rVV10": -0.84, "optB88-vdW": -0.95, "RPBE": 0.58}}, "rise_from_the_clean_face_eV": {"rev-vdW-DF2": 0.17, "r²SCAN+rVV10": 0.22, "optB88-vdW": 0.19, "RPBE": -0.31, "range": "0.53 eV, 238% of their mean size (0.05 eV without RPBE)", "signs": "differ, but only by RPBE's"}, "in_rev-vdW-DF2": {"bonded": "no bond to the slab", "bonded_on_the_clean_face": "no bond to the slab", "bonds_to_the_slab_Å": "none, and the nearest contact is 2.63 Å", "own_bonds_Å": {"Co1–P3": 2.07, "F2–P3": 1.58, "P3–F4": 1.58, "P3–F5": 1.58, "Co1–P7": 2.06, "F6–P7": 1.58, "P7–F8": 1.58, "P7–F9": 1.58, "Co1–P11": 2.08, "F10–P11": 1.57, "P11–F12": 1.57, "P11–F13": 1.57, "Co1–P15": 2.07, "F14–P15": 1.58, "P15–F16": 1.58, "P15–F17": 1.58, "Co1–H18": 1.5}, "bader_charge_e": -0.1, "bader_charges_e": {"Co1": 0.01, "F2": -0.8, "P3": 2.38, "F4": -0.8, "F5": -0.79, "F6": -0.79, "P7": 2.38, "F8": -0.8, "F9": -0.8, "F10": -0.79, "P11": 2.41, "F12": -0.79, "F13": -0.79, "F14": -0.8, "P15": 2.38, "F16": -0.79, "F17": -0.8}, "work_function_eV": {"the_layer_alone": 5.17, "with_it": 5.16}, "wavenumbers_cm-1": "6 10 17 22 26 28 30 35 37 38 52 52 69 70 78 176 180 181 204 210 213 215 222 224 323 330 336 341 348 350 356 358 387 389 400 487 488 504 508 608 657 796 798 812 812 818 819 827 830 852 857 859 899 1933", "structure_Å": "Co1 0.00 0.00 4.93; F2 -0.42 2.81 3.57; P3 -1.04 1.75 4.57; F4 -2.47 1.67 3.91; F5 -1.40 2.74 5.74; F6 3.06 -0.09 5.78; P7 2.03 0.00 4.58; F8 2.69 1.22 3.82; F9 2.65 -1.14 3.68; F10 -1.38 0.00 7.76; P11 0.00 0.00 7.00; F12 0.68 -1.19 7.77; F13 0.69 1.19 7.77; F14 -2.47 -1.69 3.94; P15 -1.02 -1.76 4.57; F16 -1.35 -2.77 5.75; F17 -0.41 -2.81 3.56; H18 -0.02 0.00 3.43"}, "run_times": ["a search for a fragment's layers with the learned potential PET-MAD (160 atoms): 6,233 s on 16 vCPUs (Intel Xeon).", "anneals by molecular dynamics, and relaxations with a learned potential, and not DFT (136 atoms): 139 s on one shared H100.", "relaxations with a learned potential, and not DFT, 2 runs (136 to 154 atoms): 2 to 44 s each on one shared H100.", "rev-vdW-DF2 relaxation of a slab in our DFT code, 8 runs (136 to 154 atoms): 86 to 926 s each on 16 vCPUs (AMD EPYC, Intel Xeon).", "rev-vdW-DF2 single point on a slab in our DFT code, with a search for lower electronic states, 4 runs (136 to 154 atoms): 80 to 1,151 s each on 16 vCPUs (AMD EPYC, Intel Xeon).", "a search for a fragment's poses with the learned potential PET-MAD (154 atoms): 1,658 s on 16 vCPUs (AMD EPYC).", "r²SCAN+rVV10 single point on a slab in our DFT code, with a search for lower electronic states, 2 runs (136 to 154 atoms): 220 to 365 s each on 16 vCPUs (AMD EPYC, Intel Xeon).", "optB88-vdW single point on a slab in our DFT code, with a search for lower electronic states, 2 runs (136 to 154 atoms): 62 to 127 s each on 16 vCPUs (AMD EPYC, Intel Xeon).", "RPBE single point on a slab in our DFT code, with a search for lower electronic states, 2 runs (136 to 154 atoms): 38 to 63 s each on 16 vCPUs (AMD EPYC, Intel Xeon).", "rev-vdW-DF2 force constants of an adsorbate by finite differences in our DFT code, 3 runs (154 atoms): 1,080 to 2,652 s each on 16 vCPUs (AMD EPYC, Intel Xeon)."]}